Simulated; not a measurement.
{"formula": "Co2MnSi", "space_group": "P4/mmm", "property": "magnetic ground state among collinear orders", "method": {"name": "r²SCAN", "program": "dft", "known_error": "On metals of V to Ni other than oxides and halides in our tests, it told rightly whether a magnet has a net moment or is an antiferromagnet in 82 of 96, made strong magnets' net moments 14% too large on average, and gave moments to 13 of 22 that have no magnetic order. Its competing phases and elements may have used one too. Put on one zero, their energies agreed within 0.13 meV per atom in nine of ten, but about one magnetic run in fifty ended in another state."}, "notes": ["The moments are spins alone, and a site's is that within a sphere whose radius is about 0.4 of its atom's shortest bond.", "The polarisation is averaged over about 0.1 eV.", "r²SCAN puts the magnetic metals Cr, Fe and Co too low in energy beside many of their compounds, so one that has been made can seem unstable, most of all where that element is among its competing phases.", "r²SCAN can give a metal moments that are too large, or that the real one lacks, and can choose the wrong order."], "caution": "Some of these results are doubtful; see the notes after them.", "structure": {"cell": {"a": 3.9, "c": 2.881}, "sites": [["Co", "2e", 0, 0.5, 0.5], ["Mn", "1a", 0, 0, 0], ["Si", "1c", 0.5, 0.5, 0]], "relaxed_in": "r²SCAN", "starting_structure": "a calculated one from the Open Quantum Materials Database"}, "values": {"magnetic_order": "ferromagnetic", "kind_of_order_is_decided_in_this_method": true, "net_moment_μB_per_formula_unit": 5.0, "magnetisation_T": 1.33, "site_moments_μB": {"Co": 1.09, "Mn": 3.09, "Si": -0.08}, "spin_polarisation_at_fermi_level_percent": 100, "whole_band_gap_of_the_insulating_spin_eV": 1.15, "list_of_orders": [{"order": "parallel spins", "energy_meV_per_magnetic_atom": 0}, {"order": "spins opposed in 1/4 of the Co–Mn pairs at 2.42 Å and half of the Co–Co pairs at 2.76 Å", "energy_meV_per_magnetic_atom": 131}, {"order": "spins opposed in 1/4 of the Co–Mn pairs at 2.42 Å and 1/4 of the Co–Co pairs at 2.76 Å", "energy_meV_per_magnetic_atom": 161}]}, "measured": ["Measured on Co2MnSi (Heusler, Fm-3m): ordered moment 0.75 μB (for Co).", "Measured on Co2MnSi (L21, Fm-3m): ordered moment 3.6 μB (for Mn).", "Measured on Co2MnSi (Heusler, Fm-3m): ordered moment 3.57 μB (for Mn).", "Measured on Co2MnSi (Fm-3m): saturation magnetisation 1.282 T (bulk).", "Measured on Co2MnSi (L21, Fm-3m): saturation magnetisation 1.256 T.", "Measured on Co2MnSi (L2_1 full Heusler, Fm-3m): saturation moment per atom 1.268 μB (4 K, neutron diffraction).", "Measured on Co2MnSi (L2_1 Heusler, Fm-3m): saturation moment per atom 1.25 μB."], "ground_state": {"method": "r²SCAN", "program": "dft", "energy_above_hull_meV_per_atom": 77}, "notes_on_the_results": {"notes": ["By their coarse meshes of k-points, the list's energies can be several meV off.", "The crystal lies 77 meV per atom above another structure of this formula, one from the Materials Project in space group Fm-3m.", "This is the lowest state found from ten collinear starts. The list's distances and energies, per Co or Mn atom, are from rougher runs with fewer k-points, on the structure relaxed from parallel spins. With the two compared states relaxed and with the full k-points, the best other state lies 121 meV per Co or Mn atom higher. The list leaves out further states, from +202 up.", "It is a half-metal, with its gap in the minority spin."]}}